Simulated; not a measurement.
{"formula": "GdVO4", "space_group": "I4_1/a", "property": "infrared spectrum", "method": {"name": "r²SCAN, from the harmonic vibrations at Γ and the Born charges, with those charges from Berry phases, and with the electronic permittivity in HSE06", "program": "dft", "known_error": "In our tests of r²SCAN on 200 measured infrared and Raman lines of 41 crystals, half of the frequencies were within 1.6% and nine in ten within 7%, soft ones worst, but no intensity was compared with a measurement; none of those tests was on a magnet."}, "notes": ["In our tests HSE06's electronic permittivity was 5% below the measured one in MnO, and 7 to 25% below PBEsol+U's in four oxides.", "By symmetry, the optical modes are 3Ag + 5Bg + 5Eg, seen in Raman spectra alone; 4Au + 4Eu, seen in infrared spectra alone; and 3Bu, seen in neither.", "Only a few kinds of bond are examined in naming a mode's motion, so it may also stretch others.", "The lines are at their harmonic, transverse frequencies. Stability away from Γ wasn't calculated. Intensities are areas, averaged over directions and for a mole of the formula as it's written. A relative one has the largest as 100, and is null where symmetry forbids the line. Brackets give the direction of the field that is absorbed. Only the main shares of the kinetic energy are given.", "The remaining notes are on the crystal's structure and ground state.", "In a wide-gap oxide of Ti, V, Nb, Ta, Mo or W, the gap in r²SCAN is typically 0 to 15% below the measured edge of absorption, by our tests.", "r²SCAN can choose the wrong magnetic order, or give one to a crystal that really has none."], "values": {"infrared_active_lines": 8, "strongest_line_cm-1": 748, "its_intensity_km_per_mol": 3530, "total_intensity_km_per_mol": 6426, "highest_polar_longitudinal_frequency_cm-1": 928, "lines": [{"frequency_cm-1": 114, "symmetry": "Eg", "relative_intensity": null, "raman_active": true, "kinetic_energy": "Gd 95%"}, {"frequency_cm-1": 139, "symmetry": "Bg", "relative_intensity": null, "raman_active": true, "kinetic_energy": "Gd 81%"}, {"frequency_cm-1": 153, "symmetry": "Eu (⊥ c)", "relative_intensity": 15, "raman_active": false, "kinetic_energy": "O 69%, Gd 25%"}, {"frequency_cm-1": 174, "symmetry": "Au (∥ c)", "relative_intensity": 6, "raman_active": false, "kinetic_energy": "Gd 40%, V 36%, O 24%", "motion": "shifts VO₄ groups"}, {"frequency_cm-1": 180, "symmetry": "Bg", "relative_intensity": null, "raman_active": true, "kinetic_energy": "V 46%, O 35%, Gd 18%", "motion": "shifts VO₄ groups"}, {"frequency_cm-1": 192, "symmetry": "Eg", "relative_intensity": null, "raman_active": true, "kinetic_energy": "O 62%, V 34%", "motion": "shifts VO₄ groups"}, {"frequency_cm-1": 215, "symmetry": "Eu (⊥ c)", "relative_intensity": 10, "raman_active": false, "kinetic_energy": "O 62%, V 21%, Gd 17%", "motion": "stretches Gd–O"}, {"frequency_cm-1": 237, "symmetry": "Ag", "relative_intensity": null, "raman_active": true, "kinetic_energy": "O 100%", "motion": "turns VO₄ groups"}, {"frequency_cm-1": 277, "symmetry": "Au (∥ c)", "relative_intensity": 5, "raman_active": false, "kinetic_energy": "O 85%", "motion": "bends VO₄ groups"}, {"frequency_cm-1": 305, "symmetry": "Bu", "relative_intensity": null, "raman_active": false, "kinetic_energy": "O 100%", "motion": "turns VO₄ groups"}, {"frequency_cm-1": 307, "symmetry": "Eg", "relative_intensity": null, "raman_active": true, "kinetic_energy": "O 77%, V 22%", "motion": "turns VO₄ groups"}, {"frequency_cm-1": 347, "symmetry": "Ag", "relative_intensity": null, "raman_active": true, "kinetic_energy": "O 100%", "motion": "bends VO₄ groups"}, {"frequency_cm-1": 360, "symmetry": "Eu (⊥ c)", "relative_intensity": 7, "raman_active": false, "kinetic_energy": "O 83%, V 16%", "motion": "bends VO₄ groups"}, {"frequency_cm-1": 366, "symmetry": "Bg", "relative_intensity": null, "raman_active": true, "kinetic_energy": "O 98%", "motion": "bends VO₄ groups"}, {"frequency_cm-1": 411, "symmetry": "Bg", "relative_intensity": null, "raman_active": true, "kinetic_energy": "O 96%", "motion": "bends VO₄ groups"}, {"frequency_cm-1": 428, "symmetry": "Eg", "relative_intensity": null, "raman_active": true, "kinetic_energy": "O 92%", "motion": "bends VO₄ groups"}, {"frequency_cm-1": 465, "symmetry": "Au (∥ c)", "relative_intensity": 3, "raman_active": false, "kinetic_energy": "O 97%", "motion": "bends VO₄ groups"}, {"frequency_cm-1": 485, "symmetry": "Bu", "relative_intensity": null, "raman_active": false, "kinetic_energy": "O 100%", "motion": "bends VO₄ groups"}, {"frequency_cm-1": 737, "symmetry": "Au (∥ c)", "relative_intensity": 37, "raman_active": false, "kinetic_energy": "O 70%, V 30%", "motion": "stretches V–O antisymmetrically"}, {"frequency_cm-1": 748, "symmetry": "Eu (⊥ c)", "relative_intensity": 100, "raman_active": false, "kinetic_energy": "O 62%, V 38%", "motion": "stretches V–O antisymmetrically"}, {"frequency_cm-1": 753, "symmetry": "Eg", "relative_intensity": null, "raman_active": true, "kinetic_energy": "O 66%, V 34%", "motion": "stretches V–O antisymmetrically"}, {"frequency_cm-1": 810, "symmetry": "Bg", "relative_intensity": null, "raman_active": true, "kinetic_energy": "O 66%, V 33%", "motion": "stretches V–O antisymmetrically"}, {"frequency_cm-1": 832, "symmetry": "Bu", "relative_intensity": null, "raman_active": false, "kinetic_energy": "O 100%", "motion": "stretches V–O symmetrically"}, {"frequency_cm-1": 847, "symmetry": "Ag", "relative_intensity": null, "raman_active": true, "kinetic_energy": "O 100%", "motion": "stretches V–O symmetrically"}]}, "structure": {"origin_choice": 2, "cell": {"a": 5.071, "c": 11.372}, "sites": [["Gd", "4a", 0, 0.25, 0.125], ["V", "4b", 0, 0.25, 0.625], ["O", "16f", 0.1408, 0.0016, 0.2952]], "relaxed_in": "r²SCAN", "starting_structure": "a guess, made by putting other elements into a known structure and scaling its cell"}, "ground_state": {"method": "r²SCAN", "program": "dft", "energy_above_hull_meV_per_atom": 22, "magnetic_order": "antiferromagnetic"}, "notes_on_the_results": {"notes": ["The Born charges, as means over directions and each element's atoms, are 4.62 for Gd, 4.42 for V and −2.26 for O. A line's dipole needn't follow from the mean Born charges, since their principal values run from −4.01 to −1.10 for O.", "The remaining notes are on the crystal's structure and ground state.", "The crystal's relaxation began in space group C2/c with 12 atoms in the primitive cell, and ended within 0.03 Å of the higher symmetry of space group I4_1/a.", "The crystal lies 22 meV per atom above another structure of this formula, a measured one (COD 1527824) in space group I4_1/amd."]}, "run_times": {"this_property": ["r²SCAN finite-difference Γ-point phonons with their ground state (12 atoms, 75 k-points, spin-polarised): 87 s on 16 vCPUs (AMD EPYC).", "r²SCAN single point with Berry-phase polarisation, 3 runs (12 atoms, 5×5×5 k-mesh, spin-polarised): 24 to 65 s each on 4 vCPUs (Intel Xeon), summing to 2.2 min.", "r²SCAN single point with Berry-phase polarisation, 8 runs (12 atoms, 5×5×5 k-mesh, spin-polarised): 9 to 20 s each on 16 vCPUs, summing to 1.7 min.", "HSE06 single point (12 atoms, 16 k-points, spin-polarised): 10 s on 16 vCPUs (AMD EPYC).", "HSE06 DFPT permittivity and Born charges with their ground state (12 atoms, 16 k-points, further k-points of its own for the field's response, spin-polarised): 1.7 min on 16 vCPUs (AMD EPYC).", "Together these used 89 vCPU-minutes."]}}